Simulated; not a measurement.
{"formula": "C5H5CoN2S2", "space_group": "P2_1/c", "property": "spin–orbit splittings at the band edges", "method": {"name": "r²SCAN with spin–orbit coupling", "program": "dft", "known_error": "In our tests on 11 semiconductors with no atom heavier than tellurium, r²SCAN's split-off energies were typically 5% under the measured ones (in Carrier and Wei, arXiv:cond-mat/0403409), while its gaps are usually too narrow, and its spin splittings have had only one test against measurement (Sakano et al., arXiv:1205.3005)."}, "notes": ["The bands, and so the gap, were made self-consistent with spin–orbit coupling, with no atom moved.", "The crystal has an inversion, which with time reversal keeps every level twofold, so no band's spins are split.", "Coordinates of k are in the reciprocal axes of the conventional cell."], "caution": "The crystal's structure or ground state is in some doubt; see the notes after the results.", "values": {"r²SCAN_gap_without_the_coupling_eV": 1.74, "r²SCAN_gap_with_the_coupling_eV": 1.74, "valence_top_at": "zone-boundary point k = (0.5, 0, 0)", "conduction_bottom_at": "near k = (0.23, 0, −0.56)", "valence_spin_splitting_meV": 0, "valence_spin_splitting_coefficient_α_eV_Å": 0, "conduction_spin_splitting_meV": 0, "conduction_spin_splitting_coefficient_α_eV_Å": 0}, "structure": {"cell": {"a": 5.741, "b": 17.442, "c": 7.171, "beta": 105.09}, "sites": [["Co", "4e", 0.1826, 0.1327, 0.1324], ["C", "4e", 0.1931, 0.1672, 0.4096], ["C", "4e", 0.2743, 0.0901, 0.4039], ["C", "4e", 0.341, 0.2149, 0.3292], ["C", "4e", 0.479, 0.0908, 0.3255], ["C", "4e", 0.4824, 0.6679, 0.2244], ["N", "4e", 0.053, 0.5823, 0.7733], ["N", "4e", 0.1002, 0.6737, 0.4977], ["H", "4e", 0.0371, 0.1854, 0.4555], ["H", "4e", 0.1888, 0.0396, 0.4429], ["H", "4e", 0.3173, 0.2241, 0.8042], ["H", "4e", 0.3509, 0.6864, 0.2992], ["H", "4e", 0.4225, 0.5413, 0.203], ["S", "4e", 0.1928, 0.0638, 0.9012], ["S", "4e", 0.2172, 0.6456, 0.7075]], "relaxed_in": "r²SCAN+rVV10", "starting_structure": "a measured one from the Crystallography Open Database"}, "ground_state": {"method": "r²SCAN+rVV10", "program": "dft", "energy_above_hull_meV_per_atom": 399, "magnetic_order": "none"}, "notes_on_the_results": {"notes": ["Without the coupling, neither edge is a threefold level that lies clear of the other bands, so no split-off energy is given.", "The remaining notes are on the crystal's structure and ground state.", "In our tests on crystals of molecules, so narrow a gap in r²SCAN+rVV10 was typically 40 to 50% narrower than HSE06's."]}, "run_times": {"this_property": ["r²SCAN single point, 2 runs (60 atoms): 18 s (16 k-points) and 43 s (72 k-points) on 16 vCPUs (Intel Xeon).", "r²SCAN single point with band energies, 3 runs (60 atoms, 16 k-points): from 20 s (bands at 17 k-points) to 50 s (bands at 42 k-points) on 16 vCPUs (Intel Xeon), summing to 1.9 min.", "r²SCAN+SOC single point with band energies (60 atoms, 16 k-points, with a search for the band edges over many further k-points): 50 s on 16 vCPUs (Intel Xeon).", "Together these used 61 vCPU-minutes."]}}